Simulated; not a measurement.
{"formula": "LiIO3", "space_group": "Pna2_1", "property": "refractive index and optical absorption", "method": {"name": "r²SCAN by independent particles, moved to HSE06's gap, without excitons, local fields, phonons or spin–orbit coupling", "program": "dft", "known_error": "In our tests on 54 crystals with direct gaps over 1.2 eV, it missed the refractive index measured below the gap by 3% on average, while Abbe numbers were about a quarter too high, and absorption near the edge was often only half the measured."}, "notes": ["Local fields, which are strong in a molecule or a molecular ion, would lower the index most along its bonds, and can halve the birefringence. If p, d or f levels of I form a band edge, spin–orbit coupling mixes them, which can brighten a weak or forbidden transition, though not one that parity forbids, and can shrink the spread between polarisations.", "Coordinates of k are in the reciprocal axes of the conventional cell.", "The remaining notes are on the crystal's structure and ground state.", "The gap in r²SCAN is typically 20 to 30% too narrow, by our tests."], "caution": "Some of these results are doubtful; see the notes after them.", "structure": {"cell": {"a": 9.383, "b": 5.813, "c": 5.224}, "sites": [["Li", "4a", 0.0182, 0.0813, 0], ["I", "4a", 0.1808, 0.5727, 0.0411], ["O", "4a", 0.0763, 0.3515, 0.1978], ["O", "4a", 0.1225, 0.8249, 0.2139], ["O", "4a", 0.1522, 0.0274, 0.7043]], "relaxed_in": "r²SCAN", "starting_structure": "a calculated one from the Materials Project"}, "values": {"refractive_index_at_long_wavelengths": 1.86, "electronic_permittivity": 3.45, "refractive_index_at_589_nm": 1.9, "refractive_index_at_589_nm_by_polarisation": {"along a": 1.96, "along b": 1.96, "along c": 1.75}, "birefringence_at_long_wavelengths": 0.195, "birefringence_at_589_nm": 0.211, "abbe_number": 31, "onset_of_direct_absorption_at_1_per_μm_eV": 5.33, "onset_above_band_gap_eV": 0.05, "onset_of_direct_absorption_at_10_per_μm_eV": 5.52, "direct_absorption_at_589_nm_per_μm": 0, "efficiency_of_an_ideal_solar_cell_0.5_μm_thick_by_direct_absorption_percent": 0.0}, "measured": ["Measured on LiIO3 (P63): electronic permittivity 3.61 (in the basal plane, measured optical dielectric tensor).", "Measured on LiIO3 (hexagonal, P63): refractive index 1.883 (at 633 nm).", "Measured on LiIO3 (hexagonal, P63): refractive index 1.8875 (single crystal, at 589 nm, in the basal plane, 298 K).", "Measured on LiIO3 (P63): refractive index 1.72 (single crystal, at 1064 nm, along c, 293 K).", "Measured on LiIO3 (P63): refractive index 1.86 (single crystal).", "Measured on LiIO3 (P63): refractive index 1.85 (single crystal, in the basal plane).", "Measured on LiIO3 (P63): refractive index 1.719 (at 1060 nm, along c).", "Measured on LiIO3 (P63): refractive index 1.8875 (at 589 nm, in the basal plane, 293 K).", "Measured on LiIO3 (P63): refractive index 1.74 (single crystal, at 589.6 nm, along c, 288 to 291 K).", "Measured on LiIO3 (α, P63): size of the birefringence 0.1406 (single crystal, at 1060 nm).", "Measured on LiIO3 (α, P63): size of the birefringence 0.15 (single crystal, approximate, no - ne)."], "ground_state": {"method": "r²SCAN", "program": "dft", "energy_above_hull_meV_per_atom": 0, "magnetic_order": "none"}, "notes_on_the_results": {"notes": ["Every transition is moved up by 1.02 eV, which makes the least direct gap 5.32 eV, as in HSE06. The band gap in HSE06 is 5.28 eV, and without phonons nothing is absorbed between the two.", "The transition across r²SCAN's least direct gap, at a point near k = (0.22, 0, 0), is weak: its Kane energy 2|p|²/m is 0.70 eV, as a mean over polarisations (2.1 along a, 0.00 along b and 0.01 along c). The first transition at that point whose mean Kane energy is 1 eV or more lies 0.15 eV higher.", "Some polarisation reaches 1 per μm at 5.32 eV, and at 5.45 eV all of them do, a spread of 0.13 eV. By axis, it is first reached at 5.32 eV along a, 5.43 eV along b and 5.45 eV along c.", "Up to 12 eV, the mean ε₂, smoothed, has peaks of 4.6 at 6.7 eV, 4.8 at 7.8 eV and 2.7 at 10.3 eV.", "Spin–orbit coupling, which is left out, narrows the least direct gap by 0.09 eV, and may move the onsets by as much.", "The onsets share the error of HSE06's gap. In our tests on crystals other than halides to which it gave 4 to 6 eV, HSE06 missed 14 measured band gaps by 0.4 eV on average, nearly always too narrow, and 28 edges of absorption by as much, either way."]}, "run_times": {"this_property": ["HSE06 single point with band energies (20 atoms, 18 k-points, bands at 9 k-points): 24 s on 16 vCPUs (AMD EPYC).", "r²SCAN single point with independent-particle optics, 2 runs (20 atoms, 72 k-points): 34 s (1 k-point for the optics, 35 empty bands) and 6.1 min (61 empty bands) on 4 vCPUs (AMD EPYC).", "Together these used 33 vCPU-minutes."]}}